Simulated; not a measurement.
{"formula": "C4H7N9", "space_group": "P2_1/c", "property": "spin–orbit splittings at the band edges", "method": {"name": "r²SCAN with spin–orbit coupling", "program": "dft", "known_error": "In our tests on 11 semiconductors with no atom heavier than tellurium, r²SCAN's split-off energies were typically 5% under the measured ones (in Carrier and Wei, arXiv:cond-mat/0403409), while its gaps are usually too narrow, and its spin splittings have had only one test against measurement (Sakano et al., arXiv:1205.3005)."}, "notes": ["The bands, and so the gap, were made self-consistent with spin–orbit coupling, with no atom moved.", "The crystal has an inversion, which with time reversal keeps every level twofold, so no band's spins are split.", "Coordinates of k are in the reciprocal axes of the conventional cell.", "The remaining notes are on the crystal's structure and ground state.", "In a crystal of molecules, the gap in r²SCAN+rVV10 was typically 35 to 45% narrower than by G₀W₀ in our tests."], "values": {"r²SCAN_gap_without_the_coupling_eV": 3.68, "r²SCAN_gap_with_the_coupling_eV": 3.68, "valence_top_at": "near k = (0.5, 0.42, 0)", "conduction_bottom_at": "near k = (0.5, 0.42, 0)", "valence_spin_splitting_meV": 0, "valence_spin_splitting_coefficient_α_eV_Å": 0, "conduction_spin_splitting_meV": 0, "conduction_spin_splitting_coefficient_α_eV_Å": 0}, "structure": {"cell": {"a": 10.015, "b": 11.226, "c": 6.576, "beta": 91.1}, "sites": [["C", "4e", 0.008, 0.119, 0.2595], ["C", "4e", 0.2548, 0.1727, 0.8616], ["C", "4e", 0.3054, 0.5716, 0.9278], ["C", "4e", 0.4857, 0.1877, 0.9787], ["H", "4e", -0.0112, 0.0801, 0.4076], ["H", "4e", 0.0565, 0.0544, 0.1624], ["H", "4e", 0.0848, 0.6496, 0.311], ["H", "4e", 0.2185, 0.5857, 0.8291], ["H", "4e", 0.2744, 0.5402, 0.0767], ["H", "4e", 0.3734, 0.5069, 0.863], ["H", "4e", 0.3797, 0.0345, 0.9308], ["N", "4e", 0.0518, 0.1688, 0.7623], ["N", "4e", 0.0941, 0.2214, 0.2868], ["N", "4e", 0.1532, 0.099, 0.8084], ["N", "4e", 0.2213, 0.2126, 0.35], ["N", "4e", 0.3135, 0.7128, 0.4156], ["N", "4e", 0.3748, 0.1263, 0.9212], ["N", "4e", 0.373, 0.6851, 0.9495], ["N", "4e", 0.4019, 0.6296, 0.46], ["N", "4e", 0.5009, 0.1944, 0.4826]], "relaxed_in": "r²SCAN+rVV10", "starting_structure": "a measured one from the Crystallography Open Database"}, "ground_state": {"method": "r²SCAN+rVV10", "program": "dft", "energy_above_hull_meV_per_atom": 287, "magnetic_order": "none"}, "notes_on_the_results": {"notes": ["Without the coupling, neither edge is a threefold level that lies clear of the other bands, so no split-off energy is given.", "The remaining notes are on the crystal's structure and ground state.", "Its volume ends 6% smaller than in the measured structure from which it began. The calculation leaves out thermal and zero-point expansion."]}, "run_times": {"this_property": ["r²SCAN single point, 2 runs (80 atoms): 6 s (12 k-points) and 26 s (60 k-points) on 16 vCPUs (Intel Xeon).", "r²SCAN single point with band energies, 2 runs (80 atoms, 12 k-points): 15 s (bands at 32 k-points) and 29 s (bands at 50 k-points) on 16 vCPUs (Intel Xeon).", "r²SCAN+SOC single point with band energies (80 atoms, 12 k-points, with a search for the band edges over many further k-points): 49 s on 16 vCPUs (Intel Xeon).", "Together these used 33 vCPU-minutes."]}}